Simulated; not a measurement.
{"formula": "Ba4CaS5", "space_group": "R-3m", "property": "surface energy and band edges", "of": {"face": "(1 0 -1 4)", "termination": "S, with Ba at 0.72 Å, S at 1.43 Å and Ba at 2.15 Å beneath it as cut"}, "method": {"name": "r²SCAN+rVV10 on a slab, with HSE06 for the band edges that are marked so", "program": "dft", "known_error": "In our tests on ten faces, ionisation energies were on average 0.4 eV off in HSE06 and 0.8 in r²SCAN, and up to 1.1 and 1.7 too low (MgO), and seven faces' affinities 0.3 and 0.4 eV off on average, and up to 0.9 and 1.2; the surface energy is untested."}, "notes": ["The band edges are the crystal's own, and leave out the face's states in the gap.", "The cut isn't flat, but goes round some atoms.", "The cut breaks 9.6 Ba–S (3.17 Å) and 4.8 Ca–S (2.96 Å) bonds per nm², for the two new faces together.", "The slab is bare and stoichiometric. A learned potential (PET-OMat) chose its cut and starting positions, from which r²SCAN+rVV10 relaxed it, with its middle held. A reconstruction may have been missed.", "The remaining notes are on the crystal's structure and ground state.", "The gap in r²SCAN+rVV10 is typically 20 to 30% too narrow, by our tests."], "structure": {"cell": {"a": 4.413, "c": 54.338}, "sites": [["Ba", "6c", 0, 0, 0.2014], ["Ba", "6c", 0, 0, 0.3959], ["Ca", "3a", 0, 0, 0], ["S", "3b", 0, 0, 0.5], ["S", "6c", 0, 0, 0.0973], ["S", "6c", 0, 0, 0.3054]], "relaxed_in": "r²SCAN+rVV10", "starting_structure": "a calculated one from the Alexandria database", "slab": {"atoms": 50, "thickness_A": 18.4, "surface_cell": {"a": 4.41, "b": 18.82, "gamma": 90.0}}}, "values": {"surface_energy_J_per_m2": 0.74, "ionisation_energy_eV": 5.38, "electron_affinity_eV": 2.97, "ionisation_energy_hse06_eV": 5.75, "electron_affinity_hse06_eV": 2.72, "gap_at_face_eV": 1.36, "filled_surface_states_above_valence_top_eV": 1.05, "tensile_surface_stress_averaged_over_directions_N_per_m": -0.3, "outer_atoms_move_out_from_slab_middle_A": {"S": -0.78}}, "ground_state": {"method": "r²SCAN+rVV10", "program": "dft", "energy_above_hull_meV_per_atom": 33, "magnetic_order": "none"}, "notes_on_the_results": {"notes": ["Another cut of this face gives 0.77 J/m²."]}, "run_times": {"this_property": ["The learned potential PET-OMat, first guess at the structure, which DFT may not use (10 atoms): 8 s on 4 vCPUs (Intel Xeon).", "The learned potential PET-OMat, screening and relaxations of candidate slabs, 3 runs (at most 128 atoms): from 35 s (1 face) to 3.5 min (14 faces) on 16 vCPUs (Intel Xeon), summing to 5.2 min.", "r²SCAN+rVV10 relaxation in a fixed cell, 10 runs (cell with vacuum): from 19 s (30 atoms, 4 k-points, 5 steps) to 75 s (100 atoms, 2 k-points, 5 steps) on 16 vCPUs, summing to 6.9 min.", "r²SCAN+rVV10 single point, 15 runs: from 10 s (20 atoms, 42 k-points) to 92 s (100 atoms, 6 k-points, cell with vacuum) on 16 vCPUs, summing to 7.7 min.", "r²SCAN+rVV10 single point, 4 runs: from 13 s (10 atoms, 40 k-points) to 43 s (30 atoms, 3 k-points, cell with vacuum) on 4 vCPUs (Intel Xeon), summing to 95 s.", "r²SCAN+rVV10 single point with band energies, 5 runs (cell with vacuum): from 89 s (60 atoms, 5 k-points, bands at 15 k-points) to 3.8 min (100 atoms, 6 k-points, bands at 11 k-points) on 16 vCPUs, summing to 12 min.", "r²SCAN+rVV10 single point with band energies (10 atoms, 25 k-points, bands at 1 k-point): 8 s on 4 vCPUs (Intel Xeon).", "HSE06 single point with band energies (10 atoms, 25 k-points, bands at 1 k-point): 10 s on 16 vCPUs (AMD EPYC).", "HSE06 single point, 5 runs (cell with vacuum): from 41 s (30 atoms, 3 k-points) to 2.2 min (60 atoms, 2 k-points) on 16 vCPUs, summing to 6.8 min.", "Together these used 11 vCPU-hours.", "These runs were for 5 cuts of its faces together."]}}